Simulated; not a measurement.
{"formula": "Sr2Pd2Sn", "space_group": "C2/c", "property": "electric field gradients and quadrupole couplings", "method": {"name": "r²SCAN", "program": "our DFT code", "known_error": "In our tests on 74 crystals, 83 quadrupole couplings of various elements lay typically 10% from the measured ones, and within 25% four times in five, though small ones can be far off."}, "notes": ["The gradients are for atoms at rest. Vzz is the tensor's principal value of largest size. A coupling is the size of eQVzz/h, for the isotope's tabulated quadrupole moment Q (Stone, IAEA, INDC(NDS)-0833, 2021).", "Spin–orbit coupling is left out, which can move the gradients at and beside Sn. In our tests it moved some heavy elements' by next to nothing, and Bi's in Bi₂Se₃ by over half.", "The gradient at Pd is what is left of large parts that cancel. In our repeats of gradients over 0.3 × 10²¹ V/m² that passed our other checks, our DFT code's and VASP's sizes differed by over a quarter at 3 of 36 sites of Pd and 12 of 55 of Pt."], "caution": "Some of these results are doubtful; see the notes after them.", "structure": {"cell": {"a": 10.329, "b": 5.981, "c": 8.492, "beta": 103.04}, "sites": [["Sr", "8f", 0.1492, 0.141, 0.1481], ["Pd", "8f", 0.131, 0.367, 0.4983], ["Sn", "4e", 0, 0.6332, 0.25]], "relaxed_in": "r²SCAN", "starting_structure": "a calculated one from the Open Quantum Materials Database"}, "values": {"sites": {"Sr": {"Vzz_1e21_V_per_m2": 5.37, "asymmetry": 0.95, "isotope": "87Sr", "quadrupole_coupling_size_MHz": 39.6, "highest_NQR_line_MHz": 6.09}, "Pd": {"Vzz_1e21_V_per_m2": 12.1, "asymmetry": 0.3, "Vzz_axis": "at 89° to its shortest bond (to Sn)", "isotope": "105Pd", "quadrupole_coupling_size_MHz": 194, "highest_NQR_line_MHz": 57.1}, "Sn": {"Vzz_1e21_V_per_m2": 1.07, "asymmetry": 0.7}}}, "ground_state": {"method": "r²SCAN", "program": "our DFT code", "energy_above_hull_meV_per_atom": 26, "magnetic_order": "none"}, "notes_on_the_results": {"notes": ["By Löwdin's projections, Pd's d orbitals hold 9.40 electrons, and dxy + dx²−y² − (dxz + dyz)/2 − dz² is −0.09, with z along the axis of Vzz. These counts move charge from anions to cations, so they compare only between sites with like neighbours, and to about 0.03 electron. A positive imbalance makes Vzz more positive, but uneven p orbitals, which aren't counted, often outweigh it.", "At Sr and Sn, a coarser mesh of k-points may change the gradient by up to a quarter, or by 0.04 × 10²¹ V/m² where it is small.", "Where the asymmetry is near 1, Vzz's sign and axis say little.", "The remaining notes are on the crystal's structure and ground state.", "The crystal lies 26 meV per atom above another structure of this formula, one from our own calculations in space group Fdd2."]}, "run_times": {"this_property": ["Our DFT code, r²SCAN single point with electric field gradients, 2 runs (10 atoms): 21 s (784 k-points) and 41 s (1,568 k-points) on 16 vCPUs (AMD EPYC).", "Our DFT code, r²SCAN single point (10 atoms, 405 k-points): 19 s on 16 vCPUs (AMD EPYC).", "Together these used 22 vCPU-minutes."]}}